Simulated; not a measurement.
{"formula": "Pt4AgZn8", "space_group": "Pmm2", "property": "relaxed structure and formation energy", "method": {"name": "r²SCAN", "program": "our DFT code", "known_error": "On alloys and other crystals with few anions or none in our tests, it missed measured formation enthalpies by 0.05 eV per atom and volumes by 1.5% on average. Its competing phases and elements may have used any of our builds. Put on one zero, their energies agreed within 0.13 meV per atom in nine of ten, but about one magnetic run in fifty ended in another state."}, "notes": ["A learned potential took the relaxation's first steps, and DFT finished it. No distortion of lower symmetry was looked for, except any that an order of spins or orbitals brings, so the crystal may be unstable against one.", "The values with spin–orbit coupling rest on a further run, with no atom moved. All the others leave it out. In our tests on six compounds, our DFT code and VASP differed by 0.01 eV per atom on average in the coupling's effect on the formation energy.", "The hull is built from a list of measured and predicted phases of these elements, in the same method. Most of those were relaxed by a learned potential and then loosely by DFT, which in a few left the potential's cell as it was.", "In our tests the cohesive energies of 22 transition metals missed by 0.4 eV per atom on average, and a compound carries its elements' errors in proportion.", "The states at the Fermi level are averaged over about 0.1 eV.", "A label such as Pt1 counts that element's sites, in the structure's order.", "The formation energy is relative to fcc Pt, fcc Ag and hcp Zn.", "Our list of phases has no other structure of this formula, so none was compared."], "structure": {"cell": {"a": 2.796, "b": 4.277, "c": 16.151}, "sites": [["Pt", "1a", 0, 0, 0], ["Pt", "1b", 0, 0.5, 0.185], ["Pt", "1c", 0.5, 0, 0.4208], ["Pt", "1d", 0.5, 0.5, 0.6193], ["Ag", "1a", 0, 0, 0.7218], ["Zn", "1a", 0, 0, 0.2813], ["Zn", "1a", 0, 0, 0.5653], ["Zn", "1b", 0, 0.5, 0.476], ["Zn", "1b", 0, 0.5, 0.8155], ["Zn", "1c", 0.5, 0, 0.1378], ["Zn", "1c", 0.5, 0, 0.8667], ["Zn", "1d", 0.5, 0.5, 0.0289], ["Zn", "1d", 0.5, 0.5, 0.3263]], "relaxed_in": "r²SCAN", "before_relaxation": {"source": "a calculated one from the Alexandria database", "space_group": "Pmm2", "cell": {"a": 2.823, "b": 4.347, "c": 16.306}, "sites": [["Pt", "1a", 0, 0, 0], ["Pt", "1b", 0, 0.5, 0.185], ["Pt", "1c", 0.5, 0, 0.4201], ["Pt", "1d", 0.5, 0.5, 0.6198], ["Ag", "1a", 0, 0, 0.7209], ["Zn", "1a", 0, 0, 0.2805], ["Zn", "1a", 0, 0, 0.5645], ["Zn", "1b", 0, 0.5, 0.4758], ["Zn", "1b", 0, 0.5, 0.8119], ["Zn", "1c", 0.5, 0, 0.1375], ["Zn", "1c", 0.5, 0, 0.8663], ["Zn", "1d", 0.5, 0.5, 0.0265], ["Zn", "1d", 0.5, 0.5, 0.3264]]}}, "values": {"formation_energy_eV_per_atom": -0.38, "energy_above_hull_meV_per_atom": 93, "cohesive_energy_eV_per_atom": 3.25, "band_gap_eV": 0.0, "states_at_fermi_level_per_eV_per_atom": 0.24, "unenhanced_sommerfeld_coefficient_mJ_per_K2_per_mol_of_atoms": 0.56, "density_g_per_cm3": 12.13, "volume_Å3_per_atom": 14.86, "magnetic_order": "none", "formation_energy_with_spin_orbit_eV_per_atom": -0.358, "band_gap_with_spin_orbit_eV": 0.0, "states_at_fermi_level_with_spin_orbit_per_eV_per_atom": 0.24, "dimensions_of_bonding": 3, "is_polar": true, "nearest_neighbours_Å": {"Ag–Zn": 2.53, "Pt–Zn": 2.57, "Zn–Zn": 2.58}, "neighbours": {"Pt1": "8 Zn (2 at 2.57, 4 at 2.60 and 2 at 2.63 Å) and 2 Pt at 2.80 Å", "Pt2 and Pt3": "10 Zn at 2.63 to 2.88 Å and 2 Pt at 2.80 Å [anticuboctahedron]", "Pt4": "8 Zn (6 at 2.70 and 2 at 3.46 Å), 2 Pt at 2.80 Å and 4 Ag at 3.04 Å", "Ag": "5 Zn (1 at 2.53, 2 at 2.62 and 2 at 2.73 Å), 2 Ag at 2.80 Å and 4 Pt at 3.04 Å", "Zn1 and Zn8": "4 Pt at 2.63 to 2.68 Å and 8 Zn at 2.66 to 2.80 Å [anticuboctahedron]", "Zn2": "1 Ag at 2.53 Å, 4 Zn (2 at 2.58 and 2 at 2.80 Å) and 6 Pt (4 at 2.70 and 2 at 2.72 Å)", "Zn3": "6 Zn (2 at 2.58, 2 at 2.79 and 2 at 2.80 Å) and 6 Pt (2 at 2.70 and 4 at 2.71 Å) [anticuboctahedron]", "Zn4": "2 Ag at 2.62 Å, 6 Zn (4 at 2.69 and 2 at 2.80 Å) and 2 Pt at 3.46 Å", "Zn5": "6 Pt (2 at 2.63 and 4 at 2.67 Å) and 6 Zn (2 at 2.71, 2 at 2.77 and 2 at 2.80 Å) [anticuboctahedron]", "Zn6": "2 Pt at 2.57 Å, 6 Zn (4 at 2.69 and 2 at 2.80 Å) and 2 Ag at 2.73 Å", "Zn7": "6 Pt (4 at 2.60 and 2 at 2.88 Å) and 4 Zn (2 at 2.77 and 2 at 2.80 Å)"}, "lowest_mixture_of_other_formulas": [{"formula": "PtZn2", "space_group": "Cmcm", "share_of_atoms": 0.923, "formation_energy_eV_per_atom": -0.512, "structure_is_from": "Alexandria"}, {"formula": "Ag", "share_of_atoms": 0.077}], "energy_above_that_mixture_meV_per_atom": 93}, "notes_on_the_results": {"notes": ["No lower state came from starting with parallel spins."]}, "run_times": {"relaxation_and_ground_state": ["The learned potential PET-MAD, first guess at the structure, which DFT may not use (13 atoms): 16 s on 4 vCPUs (AMD EPYC).", "Our DFT code, r²SCAN single point, 4 runs (13 atoms): from 15 s (176 k-points, light settings) to 53 s (48 k-points, spin-polarised) on 4 vCPUs, summing to 2.0 min.", "Our DFT code, r²SCAN single point (13 atoms, 432 k-points): 17 s on 16 vCPUs (Intel Xeon).", "Our DFT code, r²SCAN relaxation, 2 runs (13 atoms): 16 s (220 k-points, 6 steps) and 44 s (432 k-points, 5 steps) on 16 vCPUs (Intel Xeon).", "Our DFT code, r²SCAN single point with band energies (13 atoms, 240 k-points, bands at 234 k-points): 33 s on 16 vCPUs (Intel Xeon).", "Our DFT code, r²SCAN single point with density of states (13 atoms, 126 k-points, 1,008-point k-mesh for the density of states): 30 s on 16 vCPUs (Intel Xeon).", "Our DFT code, r²SCAN+SOC single point with density of states (13 atoms, 126 k-points, 1,008-point k-mesh for the density of states): 66 s on 16 vCPUs (Intel Xeon).", "Together these used 64 vCPU-minutes."]}}